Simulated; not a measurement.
{"formula": "TaFeRu2", "space_group": "Fm-3m", "property": "surface energy and work function", "of": {"face": "(1 1 1)", "terminations": ["Fe, with Ru at 0.89 Å beneath it as cut", "Ru, with Ta at 0.89 Å beneath it as cut"]}, "method": {"name": "r²SCAN on a slab", "program": "dft", "known_error": "In our r²SCAN tests on four faces of Fe and Ni, work functions were 0.25 to 1.0 eV too low, and Fe's mean surface energy matched measurement; other magnets' are untested."}, "notes": ["The slab was started in the crystal's magnetic order, and no other was tried at the face.", "The surface stress is rough: in our test on one face of a metal, it went from 0.8 to 1.9 N/m with the mesh and the thickness.", "The moments are sizes, for each element's outermost atoms, however deep those lie. Each is within a sphere whose radius is about 0.4 of its atom's shortest bond, so a change in that bond at the face changes the value by that alone.", "The cut breaks 24.4 Fe–Ru (2.66 Å), 18.3 Ru–Ru (3.07 Å), 18.3 Ta–Fe (3.07 Å) and 12.2 Ta–Ru (2.66 Å) bonds per nm², for the two new faces together.", "The slab's two sides differ, so its energy and stress are their means, and any pair of numbers is in the order of the terminations.", "The slab is bare and stoichiometric. A learned potential (PET-OMat) chose its cut and starting positions, from which r²SCAN relaxed it, with its middle held. A reconstruction may have been missed, and no other thickness was tried.", "The values leave out spin–orbit coupling.", "The remaining notes are on the crystal's structure and ground state.", "The magnetic orders were compared without spin–orbit coupling, which is strong on Ru, and can change which is lowest.", "r²SCAN can give a metal moments that are too large, or that the real one lacks, and can choose the wrong order."], "structure": {"cell": {"a": 6.149}, "sites": [["Ta", "4a", 0, 0, 0], ["Fe", "4b", 0.5, 0.5, 0.5], ["Ru", "8c", 0.25, 0.25, 0.25]], "relaxed_in": "r²SCAN", "starting_structure": "a calculated one from the Open Quantum Materials Database", "slab": {"atoms": 12, "thickness_A": 10.7, "surface_cell": {"a": 4.35, "b": 4.35, "gamma": 120.0}}}, "values": {"mean_surface_energy_J_per_m2": 3.07, "work_function_eV": [4.32, 4.32], "mean_tensile_surface_stress_averaged_over_directions_N_per_m": 2.1, "outer_atoms_move_out_from_slab_middle_A": [{"Fe": -0.2}, {"Ru": -0.17}], "moment_within_spheres_of_topmost_atoms_μB": [{"Fe": 3.36, "Ru": 0.76}, {"Fe": 3.34, "Ru": 0.69}], "their_moment_within_spheres_in_the_crystal_μB": [{"Fe": 3.48, "Ru": 0.7}, {"Fe": 3.48, "Ru": 0.7}]}, "ground_state": {"method": "r²SCAN", "program": "dft", "energy_above_hull_meV_per_atom": 0, "magnetic_order": "ferromagnetic"}, "notes_on_the_results": {"notes": ["Another cut of this face gives 3.12 J/m²."]}, "run_times": {"this_property": ["The learned potential PET-OMat, first guess at the structure, which DFT may not use (4 atoms): 7 s on 4 vCPUs (AMD EPYC).", "The learned potential PET-OMat, screening and relaxations of candidate slabs, 3 runs (at most 96 atoms): from 15 s (1 face) to 75 s (8 faces) on 16 vCPUs, summing to 1.9 min.", "r²SCAN relaxation in a fixed cell, 4 runs (spin-polarised, cell with vacuum): from 26 s (20 atoms, 54 k-points, 5 steps) to 72 s (24 atoms, 45 k-points, 6 steps) on 16 vCPUs, summing to 3.0 min.", "r²SCAN single point, 5 runs (spin-polarised): from 24 s (16 atoms, 169 k-points, cell with vacuum) to 2.8 min (24 atoms, 104 k-points, cell with vacuum) on 16 vCPUs, summing to 5.4 min.", "r²SCAN single point, 3 runs (4 atoms, spin-polarised): from 72 s (3,211 k-points) to 2.4 min (3,510 k-points) on 4 vCPUs (Intel Xeon), summing to 5.0 min.", "Together these used 3.1 vCPU-hours.", "These runs were for 4 cuts of its faces together."]}}